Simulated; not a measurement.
{"formula": "AuGeSiP3", "space_group": "Cm", "property": "plasma frequency and Fermi velocity", "method": {"name": "r²SCAN", "program": "The DFT code and BoltzTraP2 26.3.1", "known_error": "In our tests on 28 metals, its plasma frequencies missed the measured ones by 13% in the median and were mostly too high, most of all in the magnets Fe and FeSn, at 1.7 and 2.6 times the measured."}, "notes": ["BoltzTraP2 interpolated the bands from 3554 irreducible k-points. The sums over the Fermi surface are at 300 K, without spin–orbit coupling. The plasma frequency is Drude's, unscreened. All electrons are taken to have one mean free path λ, which isn't calculated. Correlations that make electrons heavier are left out."], "caution": "Some of these results are doubtful; see the notes after them.", "values": {"plasma_frequency_eV": 1.03, "rms_fermi_velocity_1e5_m_per_s": 2.79, "resistivity_times_mean_free_path_1e-16_ohm_m2": 148, "lowest_plasma_frequency_eV": 0.52, "highest_plasma_frequency_eV": 1.55, "resistivity_times_mean_free_path_along_best_axis_1e-16_ohm_m2": 70.3, "resistivity_times_mean_free_path_along_worst_axis_1e-16_ohm_m2": 448}, "structure": {"cell": {"a": 12.633, "b": 3.796, "c": 5.508, "beta": 115.67}, "sites": [["Au", "2a", 0, 0, 0], ["Ge", "2a", 0.3338, 0, 0.3345], ["Si", "2a", 0.664, 0, 0.6634], ["P", "2a", 0.17, 0, 0.9095], ["P", "2a", 0.5036, 0, 0.2789], ["P", "2a", 0.8255, 0, 0.5839]], "relaxed_in": "r²SCAN", "starting_structure": "a calculated one from the Open Quantum Materials Database"}, "ground_state": {"method": "r²SCAN", "program": "dft", "energy_above_hull_meV_per_atom": 61, "magnetic_order": "none"}, "notes_on_the_results": {"notes": ["The plasma frequency is 1.55 eV along b, 0.71 at 18° from [10−1] and 0.52 at 28° from [101], with a root mean square of 1.03. On their own k-mesh, these sums have 0.10 states per eV and atom at the Fermi level.", "The resistivity times λ is 70.3 × 10⁻¹⁶ Ω m² along b, 259 at 22° from [10−1] and 448 at 24° from [101], with a harmonic mean of 148.", "In this method it has few carriers, whose number rests on a slight overlap of the bands, so these figures are only rough.", "The remaining notes are on the crystal's structure and ground state.", "The ground state's bands, in r²SCAN, touch or overlap only slightly, and that functional can close a real gap."]}, "run_times": {"this_property": ["r²SCAN single point with band energies (6 atoms, 384 k-points, bands at 164 k-points): 25 s on 4 vCPUs (AMD EPYC).", "r²SCAN single point with band energies, 7 runs (6 atoms, 384 k-points): from 12 s (bands at 320 k-points) to 30 s (bands at 1,777 k-points) on 16 vCPUs (AMD EPYC), summing to 2.3 min.", "BoltzTraP2, band interpolation and Boltzmann transport, 3 runs (6 atoms, 3 bands): from 3 s (164 irreducible k-points) to 6 s (1,214 irreducible k-points) on 4 vCPUs (AMD EPYC), summing to 12 s.", "BoltzTraP2, band interpolation and Boltzmann transport (6 atoms, 3 bands, 3,554 irreducible k-points): 45 s on 32 vCPUs (AMD EPYC).", "Together these used 64 vCPU-minutes."]}}